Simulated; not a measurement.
{"material": "amorphous Sb₂₁S₆₅Te₁₄", "family": "infrared chalcogenide glasses", "design": {"base": "S", "second": "Sb", "second_percent": 21, "third": "Te", "third_percent": 14, "fourth": null, "fourth_percent": 0}, "nominal_atomic_percent": {"S": 65.0, "Sb": 21.0, "Te": 14.0}, "method": "One cell of this glass. A learned potential (a NEP) made a melt of about 100 atoms at 1400 K. The DFT code then cooled it on r²SCAN+rVV10's own forces, from 1200 to 300 K at 14 K/ps under 0.3 GPa, at Γ, with large-core PAW datasets, a cutoff of 300 eV, a smearing of 0.15 eV, steps of 7 fs and a loose convergence of the electrons. It then relaxed the atoms and the volume at 0 K, with its usual datasets. One cell's values scatter about the glass's. The load was chosen to bring six trial glasses near their measured densities when a learned potential cooled them. So fast a quench leaves more disorder than a real glass has, and the composition may really crystallise or unmix. The DFT code calculated the cells in r²SCAN+rVV10 at Γ, without spin. A cell counts as relaxed if no force is over 0.15 eV/Å. A learned potential proposes how the ions follow a strain or a field, and directions in which it slides are pinned. That can leave one cell's modulus a fifth too high. The moduli are Voigt's averages, an upper bound. Neighbours are counted within 0.4 Å of the sum of their covalent radii but not across four-membered rings, and their means are over the atoms. The mean bond length averages each kind of bond's median. The formation energy is from the elements' crystals, in the same build and at the same cutoff but on their own k-meshes, with no correction. The electrons' responses are plain r²SCAN's. ε∞ and the Born charges are by perturbation theory, on a shifted 2×2×2 mesh. The spectrum is the DFT code's, of independent electrons on a 2×2×2 mesh, with the empty bands raised by HSE06's shift. Tauc's line is fitted where α is 100,000 to 400,000 per cm. The index is at 1550 nm, from that spectrum alone. The index leaves out the defects' absorption, below the Tauc gap or under 0.25 eV in r²SCAN. From that cut up to the foot of the range of Tauc's fit, or to 0.2 eV above the cut if that is higher, ε₂ is capped by a curve of Tauc's form, (1 − cut/E)², which is scaled to meet the spectrum there, so that ε₂ falls to zero with no step. That shape is a choice. The cut, and the share of ε₂ that the cap keeps, are the whole glass's. A nearly gapless cell's index can be a fifth from the others'. In plain r²SCAN this cell's gap is 1.16 eV at Γ, but 1.06 eV on the spectrum's mesh, so a gap at Γ overstates its band gap.", "check_against_measurements": "None of these values has been checked against measurements.", "atoms_in_the_cell": {"S": 67, "Sb": 22, "Te": 14}, "density_g_per_cm3": 3.706, "youngs_modulus_gpa": null, "mean_coordination": 2.233, "mean_bond_length_angstrom": 2.402, "formation_energy_ev_per_atom": -0.065, "static_dielectric_constant": 13.34, "refractive_index": 2.676, "tauc_gap_ev": 1.55, "bulk_modulus_gpa": null, "shear_modulus_gpa": null, "electronic_dielectric_constant": 7.498, "hse06_gap_between_levels_at_gamma_ev": 1.626, "failures": [], "structure_relaxed_by_dft": {"cubic_cell_side_angstrom": 14.364, "positions_angstrom": {"S": [[8.668, 10.071, 7.343], [9.284, 2.767, 14.264], [4.879, 5.061, 14.157], [0.728, 2.76, 6.916], [1.283, 11.068, 0.977], [5.991, 1.649, 8.426], [8.364, 5.891, 0.655], [10.11, 12.373, 1.135], [9.209, 1.065, 6.666], [6.107, 11.997, 2.751], [7.757, 0.464, 1.81], [5.967, 13.396, 5.768], [8.923, 6.468, 3.85], [9.288, 6.897, 5.832], [6.28, 8.962, 4.727], [2.724, 7.018, 11.54], [5.153, 14.237, 13.832], [1.653, 5.498, 5.148], [14.153, 12.627, 5.294], [2.302, 11.244, 8.768], [3.227, 7.85, 7.489], [3.713, 9.218, 2.27], [13.761, 3.037, 10.437], [9.047, 7.151, 13.537], [2.566, 9.017, 5.994], [2.943, 13.805, 3.279], [13.271, 13.405, 2.279], [5.638, 1.786, 13.292], [12.931, 9.927, 2.845], [5.514, 5.332, 8.878], [13.0, 12.761, 13.135], [9.74, 8.001, 2.744], [1.598, 4.112, 1.854], [13.085, 2.929, 14.295], [13.593, 2.843, 3.565], [2.145, 4.487, 9.551], [4.044, 2.003, 9.107], [5.254, 5.52, 5.206], [5.318, 11.159, 11.691], [12.582, 8.996, 13.903], [11.424, 9.235, 9.678], [4.84, 5.433, 3.201], [5.624, 10.46, 8.007], [11.316, 10.548, 3.996], [9.839, 10.935, 12.067], [9.234, 1.911, 1.799], [12.969, 0.185, 8.435], [7.743, 4.115, 14.175], [2.158, 2.766, 12.964], [7.484, 8.359, 12.978], [8.147, 13.984, 12.618], [2.525, 14.003, 6.792], [3.639, 2.455, 4.611], [9.567, 3.086, 6.392], [11.245, 11.999, 7.385], [10.046, 0.218, 12.166], [8.261, 9.185, 1.93], [8.472, 7.155, 9.873], [6.06, 1.346, 2.571], [12.306, 1.831, 4.768], [7.763, 13.074, 9.134], [8.466, 3.462, 10.602], [1.26, 5.709, 10.953], [11.868, 2.201, 10.65], [10.935, 5.262, 8.788], [8.812, 0.454, 4.716], [1.876, 10.154, 2.686]], "Sb": [[7.396, 10.737, 9.735], [10.723, 4.355, 11.059], [6.522, 1.428, 5.01], [11.134, 9.546, 7.237], [11.384, 12.652, 11.26], [3.806, 2.839, 0.413], [3.568, 12.48, 5.099], [0.663, 4.527, 13.941], [4.417, 4.011, 10.554], [3.83, 9.441, 9.39], [13.672, 12.321, 7.711], [2.449, 6.198, 2.987], [8.346, 4.943, 8.646], [7.861, 10.635, 3.891], [7.222, 8.064, 6.773], [5.524, 13.585, 8.273], [0.667, 1.422, 8.947], [3.417, 4.218, 6.336], [11.945, 13.004, 4.3], [8.409, 11.884, 13.835], [1.617, 1.044, 4.952], [11.717, 14.12, 0.46]], "Te": [[4.441, 13.342, 11.629], [13.439, 7.91, 10.039], [1.109, 10.812, 10.908], [12.113, 3.868, 1.896], [12.489, 6.75, 0.578], [1.642, 13.211, 12.207], [5.126, 10.668, 1.018], [13.938, 6.767, 7.595], [11.977, 3.324, 6.758], [3.281, 6.796, 13.949], [0.037, 8.99, 6.135], [13.278, 7.589, 3.21], [6.389, 7.155, 11.085], [0.57, 9.359, 13.75]]}}, "notes_on_the_results": {"why_null": "Values of youngs_modulus_gpa, bulk_modulus_gpa and shear_modulus_gpa that aren't known to be sound are left out."}, "run_times": ["melt and quench on a learned NEP in LAMMPS, and an anneal on PET-MAD-S 1.6, of which only 4 hot melts are used here, 6 runs (97 to 103 atoms): 727 to 1,325 s each on 4 vCPUs (AMD EPYC, Intel Xeon).", "r²SCAN+rVV10 dynamics in the DFT code, for one of a quench's four stages, 16 runs (97 to 103 atoms): 248 to 466 s each on one H100.", "r²SCAN+rVV10 relaxation, 4 runs (97 to 103 atoms): 69 to 99 s each on 8 vCPUs (AMD EPYC).", "r²SCAN optical spectrum and HSE06 levels in the DFT code, 4 runs (97 to 103 atoms): 75 to 290 s each on 16 vCPUs (AMD EPYC, Intel Xeon).", "r²SCAN+rVV10 elastic constants in the DFT code, with the ions' moves proposed by the learned potential PET-MAD-S 1.6, 4 runs (97 to 103 atoms): 151 to 318 s each on 16 vCPUs (AMD EPYC, Intel Xeon).", "r²SCAN response to a field in the DFT code, 4 runs (97 to 103 atoms): 16 to 18 s each on one H100.", "r²SCAN+rVV10 force constants in the DFT code, along moves proposed by the learned potential PET-MAD-S 1.6, 4 runs (97 to 103 atoms): 121 to 187 s each on 16 vCPUs (AMD EPYC, Intel Xeon)."]}